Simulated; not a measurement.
{"formula": "Mn3Sc3Se8", "space_group": "R-3m", "property": "relaxed structure and formation energy", "method": {"name": "r²SCAN", "program": "dft", "known_error": "On compounds other than oxides and halides in our tests, it missed measured formation enthalpies by 0.06 eV per atom and volumes by 1.6% on average. Its competing phases and elements may have used any of our builds. Put on one zero, their energies agreed within 0.13 meV per atom in nine of ten, but about one magnetic run in fifty ended in another state."}, "notes": ["A learned potential took the relaxation's first steps, and DFT finished it. No distortion of lower symmetry was looked for, except any that an order of spins or orbitals brings, so the crystal may be unstable against one.", "The hull is built from a list of measured and predicted phases of these elements, in the same method. Most of those were relaxed by a learned potential and then loosely by DFT, which in a few left the potential's cell as it was.", "In our tests the cohesive energies of 22 transition metals missed by 0.4 eV per atom on average, and a compound carries its elements' errors in proportion.", "A label such as Mn1 counts that element's sites, in the structure's order.", "Our list of phases has no other structure of this formula, so none was compared.", "Its gap is called direct or indirect in the zone of the magnetic cell, which is twice as large as the crystal's primitive cell and folds its bands.", "r²SCAN can choose the wrong magnetic order, or give one to a crystal that really has none."], "caution": "Some of these results are doubtful; see the notes after them.", "values": {"formation_energy_eV_per_atom": -1.442, "energy_above_hull_meV_per_atom": 24, "cohesive_energy_eV_per_atom": 4.44, "band_gap_eV": 0.27, "gap_is_direct": false, "least_direct_gap_eV": 0.4, "density_g_per_cm3": 4.6, "volume_Å3_per_atom": 24.01, "magnetic_order": "antiferromagnetic", "kind_of_order_is_decided_in_this_method": true, "net_moment_μB_per_formula_unit": 0.0, "dimensions_of_bonding": 3, "is_polar": false, "nearest_neighbours_Å": {"Mn–Se": 2.5, "Sc–Se": 2.69}, "neighbours": {"Mn1": "6 Se at 2.65 Å [MnSe₆ octahedron]", "Mn2": "4 Se (1 at 2.50 and 3 at 2.52 Å) [MnSe₄ tetrahedron]", "Sc": "6 Se (2 at 2.69 and 4 at 2.70 Å) [ScSe₆ octahedron, angles 85 to 95°]", "Se1": "1 Mn at 2.50 Å and 3 Sc at 2.69 Å", "Se2": "2 Mn at 2.52 and 2.65 Å and 2 Sc at 2.70 Å"}, "shortest_distances_of_other_pairs_Å": {"Mn–Sc": 3.9, "Sc–Sc": 3.91}, "lowest_mixture_of_other_formulas": [{"formula": "MnSc2Se4", "space_group": "Fd-3m", "share_of_atoms": 0.75, "formation_energy_eV_per_atom": -1.679, "structure_is_from": "the Materials Project"}, {"formula": "MnSe", "space_group": "F-43m", "share_of_atoms": 0.143, "formation_energy_eV_per_atom": -0.94, "structure_is_from": "the Materials Project"}, {"formula": "MnSe2", "space_group": "P-3m1", "share_of_atoms": 0.107, "formation_energy_eV_per_atom": -0.675, "structure_is_by_analogy": true}], "energy_above_that_mixture_meV_per_atom": 24}, "structure": {"cell": {"a": 7.813, "c": 19.075}, "sites": [["Mn", "3a", 0, 0, 0], ["Mn", "6c", 0, 0, 0.3751], ["Sc", "9d", 0.5, 0, 0.5], ["Se", "6c", 0, 0, 0.2438], ["Se", "18h", 0.1563, 0.8437, 0.0834]], "relaxed_in": "r²SCAN", "before_relaxation": {"source": "a calculated one from the Alexandria database", "space_group": "R-3m", "cell": {"a": 7.821, "c": 19.145}, "sites": [["Mn", "3a", 0, 0, 0], ["Mn", "6c", 0, 0, 0.3755], ["Sc", "9d", 0.5, 0, 0.5], ["Se", "6c", 0, 0, 0.2446], ["Se", "18h", 0.1565, 0.8435, 0.0828]]}}, "notes_on_the_results": {"notes": ["Through its 6 Se, Mn1 shares edges with 6 Sc, and corners with 6 Mn (Mn–Se–Mn 125°). Through its 4 Se, Mn2 shares corners with 3 Mn (Mn–Se–Mn 125°) and 9 Sc. Through its 6 Se, Sc shares edges with 2 Mn and 4 Sc, and corners with 6 Mn.", "The formation energy is relative to antiferromagnetic δ-Mn (lower in r²SCAN than its usual form), hcp Sc (ferromagnetic in r²SCAN, unlike the real metal; the moments lower that metal by about 40 meV per Sc atom) and trigonal Se.", "The MnSe in the mixture lies 40 meV per atom below its usual form, which is in space group Fm-3m (COD 1541251).", "The MnSe₂ in the mixture lies 46 meV per atom below a measured form, which is in space group Pa-3 (COD 1010097).", "In its magnetic order, a distortion strains the crystal by up to 2.1% and shifts atoms by up to 0.09 Å, which is averaged out in the structure that is given. Before that averaging, Mn1 has 6 Se (4 at 2.58 and 2 at 2.79 Å); Mn2 has 4 Se (1 at 2.50, 1 at 2.51 and 2 at 2.54 Å).", "Calculated moments can open a gap as narrow as this crystal's in one that is really a metal, as r²SCAN's do in TaSe₂, though a real gap may also be wider."]}, "run_times": {"relaxation_and_ground_state": ["The learned potential PET-OMat, first guess at the structure, which DFT may not use (14 atoms): 7 s on 4 vCPUs (AMD EPYC).", "r²SCAN single point, 5 runs (14 atoms, spin-polarised): from 13 s (3×3×3 k-mesh) to 33 s (5×5×5 k-mesh, light settings) on 4 vCPUs (AMD EPYC), summing to 1.9 min.", "r²SCAN single point, 18 runs (spin-polarised): from 9 s (28 atoms, 64 k-points, light settings) to 88 s (56 atoms, 100 k-points) on 16 vCPUs (AMD EPYC), summing to 8.9 min.", "r²SCAN relaxation, 3 runs (spin-polarised): from 16 s (14 atoms, 5×5×5 k-mesh, 5 steps) to 74 s (28 atoms, 64 k-points, 7 steps) on 16 vCPUs (AMD EPYC), summing to 1.8 min.", "r²SCAN single point with band energies, 3 runs (28 atoms, 200 k-points, spin-polarised): from 70 s (bands at 28 k-points) to 2.0 min (bands at 78 k-points) on 16 vCPUs (AMD EPYC), summing to 4.3 min.", "Together these used 4.1 vCPU-hours."]}}